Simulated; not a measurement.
{"fragment": "CH2CHC", "formula": "C3H3", "face": "NiSi₂(111)", "about": "Part of a network of reactions for the thermal atomic layer deposition of NiSi2 on itself. The slab was cut from the crystal at rev-vdW-DF2's lattice (a = 5.437 Å), and is 10.9 Å thick, with its lowest 50% of atoms held and Si outermost. In rev-vdW-DF2 it had the lowest surface energy of 18 endings of 9 low-index faces that aren't polar, each in its smallest cell, at chemical potentials midway between those of the film's equilibria with its two neighbouring solids. In rev-vdW-DF2's tests of this slab with Cl, CO and an adatom, a finer k-mesh than the energies' moved an energy of adsorption by up to 0.02 eV (2.5%), a wider cell (where the site was the same) by 0.009 eV (1.1%), and more held layers by 0.01 eV (1.2%), where the percentages are of those energies' mean size.", "method": "Plane-wave PAW DFT. rev-vdW-DF2 made the structures and vibrations, from starts that learned potentials proposed, and r²SCAN+rVV10, optB88-vdW and RPBE are single points on those structures. optB88-vdW is close kin to rev-vdW-DF2, so their agreement shows little, and RPBE has no dispersion, so it binds large fragments too weakly. A star marks what is adsorbed. Each fragment is alone in its cell on a clean face, where a film that grows is crowded and rough. Energies are electronic, with no zero-point energy unless they say so. The slab is Ni36Si72, with its lowest 54 atoms held, in a cell of 1.15 nm² by 27.5 Å, with a dipole correction. Its k-mesh is 2×2 shifted for structures and 3×3 shifted for energies, which are extrapolated from a Gaussian smearing of 0.2 eV. Each energy had a search for lower electronic states. rev-vdW-DF2's also tested for a magnet, and the other methods have spin only where it found one. Free molecules and solids were relaxed in rev-vdW-DF2 too, in cells and meshes of their own, and each method has one cutoff for them and the slab. Atoms count as bonded within 1.22 times the sum of their covalent radii plus 0.1 Å, and hollows of different stacking aren't told apart. Wavenumbers are with the slab held still, so by the reduced mass the stretch of a bond to one of its atoms is too low, by up to about half where that atom is much the lighter.", "search": "The learned potential PET-MAD relaxed 112 starts, which were made by docking it at random sites. It then tried 64 changes to the lowest. Another learned potential relaxed 144 more starts. DFT relaxed 2 of the proposed structures.", "known_errors": ["Against 9 binding energies of H, O and small molecules on Ru, Rh and Ir, derived from measurements, the mean absolute error was 0.33 eV (29% of the mean size) in rev-vdW-DF2, 0.49 (43%) in r²SCAN+rVV10, 0.33 (29%) in optB88-vdW and 0.29 (25%) in RPBE. In rev-vdW-DF2, all of them were too strong. RPBE's error is mostly that of NH₃ and two alkanes, which it binds too weakly or not at all. In rev-vdW-DF2, 7 differences between them of over 0.2 eV (0.61 on average) were 25% off, and 100% had the right sign. So rev-vdW-DF2 missed our pass mark (0.2 eV and 25%, with differences under 50% off and 85% right in sign). Trends between faces are barely tested. No measured case had a halogen, a precursor or a large ligand, or was on Mo or a compound.", "A random 75 early fragments were searched again, about three times as hard and from another seed. In rev-vdW-DF2 that found a state over 0.1 eV lower (3% of a mean formation energy) in 6 of them, by at most 0.8 eV. The larger ones among them had had about 50 to 65 starts on PET-MAD, where later ones have 112."], "first_starts_that_became_something_else_on_PET-MAD": {"cyclo[CCH2CH]*": 7}, "formation_energy_eV": {"reaction": "3 CH4(g) → CH2CHC* + 4.5 H2(g)", "rev-vdW-DF2": 3.65, "r²SCAN+rVV10": 3.98, "optB88-vdW": 3.6, "RPBE": 4.53, "range": "0.93 eV, 24% of their mean size (0.38 eV without RPBE)", "signs": "agree"}, "in_rev-vdW-DF2": {"bonded": "C to 1 Ni and 1 Si; C to 1 Si", "bonds_to_the_slab_Å": {"C1–Si(s)": [1.8], "C1–Ni(s)": [2.02], "C4–Si(s)": [1.92]}, "own_bonds_Å": {"C1–C2": 1.34, "C2–H3": 1.1, "C2–C4": 1.5, "C4–H5": 1.1, "C4–H6": 1.11}, "bader_charge_e": -1.51, "bader_charges_e": {"C1": -1.01, "C2": -0.0, "H3": 0.04, "C4": -0.61, "H5": 0.03, "H6": 0.04}, "work_function_eV": {"clean": 4.74, "with_it": 4.5}, "d_band_centre_of_the_bonded_atoms_when_clean_eV": -2.67, "largest_move_of_a_slab_atom_Å": 0.13, "poses_and_their_eV_above_it_on_the_structures_mesh": [["C to 1 Ni and 1 Si; C to 1 Si", 0.0], ["C to 1 Ni and 2 Si; C to 1 Si", 0.37]], "structure_Å": "C1 0.00 0.00 1.10; C2 0.74 -0.52 2.09; H3 1.00 0.07 2.97; C4 1.31 -1.91 1.95; H5 2.22 -2.07 2.55; H6 0.57 -2.69 2.21; Ni(s) -0.30 -0.88 -0.69; Si(s) -0.33 1.46 0.10; Si(s) 1.61 -2.03 0.06"}, "run_times": ["a search for a fragment's poses with the learned potential PET-MAD (114 atoms): 798 s on 16 vCPUs (AMD EPYC).", "relaxations with a learned potential, and not DFT (114 atoms): 23 s on one shared H100.", "rev-vdW-DF2 relaxation of a slab, 3 runs (108 to 114 atoms): 33 to 130 s each on 16 vCPUs (AMD EPYC).", "rev-vdW-DF2 single point on a slab, with a search for lower electronic states, 3 runs (108 to 114 atoms): 26 to 384 s each on 16 vCPUs (AMD EPYC).", "r²SCAN+rVV10 single point on a slab, with a search for lower electronic states, 2 runs (108 to 114 atoms): 128 to 276 s each on 16 vCPUs (AMD EPYC).", "optB88-vdW single point on a slab, with a search for lower electronic states, 2 runs (108 to 114 atoms): 47 to 89 s each on 16 vCPUs (AMD EPYC).", "RPBE single point on a slab, with a search for lower electronic states, 2 runs (108 to 114 atoms): 45 to 53 s each on 16 vCPUs (AMD EPYC).", "rev-vdW-DF2 force constants of an adsorbate by finite differences in the DFT code (114 atoms): 851 s on 16 vCPUs (AMD EPYC)."]}